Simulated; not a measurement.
{"formula": "In4Te3Se", "space_group": "Pmn2_1", "property": "band gap under pressure", "method": {"name": "r²SCAN+rVV10, from cells of slightly less and more volume with the shape and atoms relaxed, at 0 K", "program": "dft", "known_error": "In our tests of r²SCAN on nine mostly stiff crystals without moments, the gap's dE/d ln V was on average 1.0 eV from the measured one and its dE/dP 7 meV per GPa, though a soft crystal's error per GPa can be many times that."}, "notes": ["Its molecules, chains or layers are only weakly bound to one another, so the modulus, and any slope per GPa, is rough.", "The slopes leave out spin–orbit coupling, which can change them."], "caution": "Some of these results are doubtful; see the notes after them.", "structure": {"cell": {"a": 8.678, "b": 9.759, "c": 6.907}, "sites": [["In", "2a", 0, 0.1079, 0], ["In", "2a", 0, 0.8404, 0.4834], ["In", "4b", 0.1947, 0.3444, 0.4261], ["Te", "2a", 0, 0.8322, 0.8921], ["Te", "4b", 0.2295, 0.2966, 0.8866], ["Se", "2a", 0, 0.0951, 0.3802]], "relaxed_in": "r²SCAN+rVV10", "starting_structure": "a calculated one from the Alexandria database"}, "values": {"gap_slope_with_pressure_meV_per_GPa": -1120, "gap_slope_with_log_volume_eV": 9.41, "least_direct_gap_slope_with_log_volume_eV": 10.4, "hydrostatic_bulk_modulus_GPa": 8.4}, "ground_state": {"method": "r²SCAN+rVV10", "program": "dft", "energy_above_hull_meV_per_atom": 150, "band_gap_eV": 0.16, "band_gap_with_spin_orbit_eV": 0.15, "magnetic_order": "none"}, "notes_on_the_results": {"notes": ["With 1% less and more volume (steps of 0.01 in ln V), and the shape and atoms relaxed, the pressure changes by +0.08 and −0.09 GPa, which is a bulk modulus of 8.4 GPa. Each 1% of volume changes a by 0.05%, b by 0.65% and c by 0.30%.", "The r²SCAN+rVV10 gap changes by −98 meV when squeezed and by +90 meV when stretched, so dE/d ln V is 9.41 eV and dE/dP is −1119.6 meV per GPa.", "The least direct gap changes by −106 meV when squeezed and by +101 meV when stretched, so its dE/d ln V is 10.35 eV and its dE/dP is −1231.8 meV per GPa.", "In this method a strain lowers the structure's energy, so it is mechanically unstable, and these results are for it with its symmetry kept.", "The remaining notes are on the crystal's structure and ground state.", "In r²SCAN+rVV10, a gap as narrow as this crystal's is often half the real one, or less."]}, "run_times": {"this_property": ["r²SCAN+rVV10 relaxation in a fixed cell, 8 runs (16 atoms, 72 k-points): from 9 s (1 step) to 82 s (6 steps) on 16 vCPUs, summing to 5.0 min.", "r²SCAN+rVV10 single point with band energies, 3 runs (16 atoms): from 35 s (54 k-points, bands at 75 k-points) to 71 s (72 k-points, bands at 105 k-points) on 16 vCPUs (Intel Xeon), summing to 2.4 min.", "Together these used 2.0 vCPU-hours."]}}